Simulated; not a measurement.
{"film": "amorphous In–Ga oxide (In:Ga = 1:2)", "defect": "one added H", "method": "Plane-wave PAW DFT in VASP 6.6.1, with the potentials In_d, Ga_d_GW, Zn, O and H, at 450 eV, in a periodic amorphous cell of about 72 metal atoms, made self-consistent at the one k-point (¼, ¼, ¼). Each run begins with a rough one in PBEsol, which in a charged cell gives a BRMIX warning, as it starts from neutral atoms. Every run is a single point at a structure that r²SCAN relaxed in our DFT code, in a cell that a learned potential had quenched. A defect's structure is a minimum from a search about one site. It needn't be the lowest there, nor its charge the stable one. The cell has one defect for about 100 O, and a uniform background cancels any charge. Its O are matched to the perfect film's by the least movement, which also names any vacant site, and a distance from the defect is from the nearest of that site and its H. r²SCAN and LAK are meta-GGAs, and HSE06 is a screened hybrid. A shift is a core electron's binding energy, as XPS sees it, less its element's mean in the perfect cell. An initial-state shift has no hole, and is that of the depth of r²SCAN's 1s level, for the metals too. A shift with the hole comes from the cost in total energy of taking an electron from one atom's O 1s, In 3d, Ga 2p or Zn 2p shell and out of the cell, while the valence electrons relax, without spin, and the atoms and the other core electrons are held. That cost less the 1s level's depth is set against its mean over eight O, or two atoms of that metal, drawn at random from the perfect cell, and the difference is added to the initial-state shift. A defect's cell is aligned with the perfect one on the levels of the half of the atoms that lie furthest from the defect. The atoms described are any hydroxyl's O, the nearest metal to any H on metal and, where electrons are trapped, the nearby metal or pair of metals whose spheres gain most s electrons in r²SCAN. Beside an H, those must also match the metals that hold the electrons in our DFT code. If that leaves no O or no metal, the most changed one is added, which is that within 4 Å whose 1s level the defect moves most, up or down. In, Ga and Zn count as bonded to O within 2.65, 2.35 and 2.5 Å, and to H within 2.45, 2.2 and 2.25, and H to O within 1.3.", "film's_making": "The film is modelled by 8 cubic, periodic and stoichiometric cells of 180 atoms, with no surface and no hydrogen of their own. A learned potential cooled each from a melt, at 10 K/ps from 1,900 to 700 K, at no pressure. r²SCAN relaxed the cells to zero pressure, though a cube keeps a shear stress of about 1 GPa, and aged them: it put a vacancy (neutral, and +2) or a proton at each O, or a hydride beside each metal atom, relaxed, undid that and relaxed again, and kept any form that was over 0.04 eV lower with no O–O or metal–metal bond. A wider search can still find lower ones. A sputtered or ALD film isn't made so, and its structure may differ.", "known_errors": "An initial-state shift can have the wrong sign beside a defect: in our first 450 or so defects, r²SCAN's hole added 0.4 to 1.0 eV at a hydroxyl, and took 0.3 to 1.0 eV from a metal with trapped electrons, 0.2 ± 0.1 from a hydride's metal and 0.1 ± 0.2 from an O beside a vacancy. Beside a charged defect that was alone, with no free carriers, the shifts would be roughly 0.2 eV higher for each positive charge and lower for each negative one, which can be 100% of them, and that isn't added. The few drawn atoms leave the zero of the shifts with a hole unsure by about 0.04 eV, or 8% of a shift of 0.5 eV. In five defects' cells, a cutoff of 600 eV or four k-points moved r²SCAN's shifts by at most 0.01 eV, or 2% of their mean size. Between gases, such shifts were within about 5% of those of PySCF with all electrons, though each metal had only two or three gases. No larger cell was tried, and no second code has repeated a film.", "lab_check": "Against hydroxyls' measured O 1s shifts in eight crystalline hydroxides and oxyhydroxides, r²SCAN's were 14% (0.16 eV) off on average, mostly too small, which passes our bar of 25%. LAK's and HSE06's were 12% off. In amorphous InGaZnO₄, ZnGa₂O₄ and ZnAl₂O₄, seven separations of O 1s from a metal's line, less the same in that metal's own oxide, were 92% (0.23 eV) off in r²SCAN, which misses that bar, though the sources themselves scatter by 0.1 to 0.3 eV. The shifts of metal–metal bonds in GaSe and InSe had the right sign and were 33% too small, but are too few for a test. No shift at a vacancy or a hydride was checked.", "series": "XPS shifts: added H atoms in amorphous In–Ga oxide (In:Ga = 1:2)", "cell": {"name": "cell 8, site 72", "atoms_with_no_defect": "In24 Ga48 O108", "side_Å": 13.18, "film's_density_g/cm³": 5.82}, "charge": "−1", "hydrogen_is": "a hydroxyl", "atoms_within_4_Å_of_the_defect_or_described_below,_by_their_numbers_in_this_cell,_xyz_in_Å": "H 180: 0.00 0.00 0.00; O 168: -0.90 0.40 0.19; O 132: 1.37 -0.95 -0.02; Ga 40: -2.10 -1.10 -0.11; In 22: -0.57 0.88 2.40; Ga 68: 0.64 -2.33 1.13; O 99: -0.22 -1.24 2.45; O 160: 0.51 2.45 1.29; Ga 69: -0.11 2.81 -0.42; O 170: -1.06 -2.70 0.19; Ga 32: 2.48 -1.16 -1.47; O 72: 0.62 2.35 -2.07; O 174: -2.46 -0.97 -1.87; Ga 42: 0.57 0.73 -3.12; O 154: 1.86 0.55 2.66; O 176: 2.43 0.35 -2.51; In 23: 3.24 -0.68 1.40; O 164: -2.94 -1.53 1.50; Ga 60: 2.32 2.31 1.80; Ga 52: -0.08 -1.66 -3.43; O 121: -1.86 3.35 -0.40; O 98: -2.56 1.96 2.13; O 89: -3.88 0.64 0.18; O 145: 2.36 -2.46 2.01; O 124: 3.63 1.34 0.92; Ga 24: -3.17 2.40 0.39", "about_this_form": ["Its H is bonded as at charge +1, and metals nearby trap the two further electrons. Except in Ga-rich films with no In, such forms nearly always lie over their site's form at +1 in HSE06, even with the Fermi level at the conduction edge.", "The film doesn't go back once this defect is undone, so its changes include a lasting rearrangement."], "atoms": [{"line": "O 1s of atom 168", "is": "a hydroxyl's O", "neighbours_(and_how_many_O_each_metal_has)": "Ga at 1.93 Å (4 O), In at 2.28 Å (7 O); H at 1.003 Å", "from_the_defect_Å": 1.0, "in_the_perfect_film": "Ga at 1.84 Å (4 O), Ga at 2.02 Å (5 O), In at 2.22 Å (6 O)", "moved_from_there_Å": 0.52, "initial-state_shift_in_r²SCAN_eV": 0.48, "of_which_the_change_from_the_perfect_film_eV": 0.63, "shift_with_the_hole_eV": {"r²SCAN": 0.81, "LAK": 0.94, "HSE06": 0.81}}, {"line": "Ga 2p of atom 52", "is": "a metal with a share of the trapped electrons", "neighbours": "O at 1.87, 1.92 and 1.95 Å; nearest metal Ga at 2.49 Å", "from_the_defect_Å": 3.81, "in_the_perfect_film": "O at 1.81, 1.81, 1.85 and 1.86 Å; nearest metal In at 3.00 Å", "moved_from_there_Å": 0.49, "s_electrons_gained_in_r²SCAN": 0.12, "initial-state_shift_in_r²SCAN_eV": -0.01, "of_which_the_change_from_the_perfect_film_eV": -0.2, "shift_with_the_hole_eV": {"r²SCAN": -0.46, "LAK": -0.45, "HSE06": -0.49}}, {"line": "Ga 2p of atom 42", "is": "a metal with a share of the trapped electrons", "neighbours": "O at 1.92, 1.94, 2.00 and 2.04 Å; nearest metal Ga at 2.49 Å", "from_the_defect_Å": 3.25, "in_the_perfect_film": "O at 1.85, 1.87, 1.93, 1.96 and 2.04 Å; nearest metal Ga at 3.05 Å", "moved_from_there_Å": 0.24, "s_electrons_gained_in_r²SCAN": 0.07, "initial-state_shift_in_r²SCAN_eV": 0.15, "of_which_the_change_from_the_perfect_film_eV": -0.07, "shift_with_the_hole_eV": {"r²SCAN": -0.25, "LAK": -0.24, "HSE06": -0.26}}], "other_atoms_within_4_Å": {"columns": "the atom (and its neighbours), its distance from the defect in Å, its initial-state shift in r²SCAN, and the change in that from the perfect film, in eV", "rows": ["O 132 (InGa2) 1.67 -0.25 0.25", "Ga 40 (4 O) 2.37 -0.02 0.07", "In 22 (7 O, was 6 O) 2.62 0.57 0.00", "Ga 68 (5 O) 2.67 -0.36 -0.04", "O 99 (InGa2) 2.75 -0.32 -0.43", "O 160 (InGa2) 2.81 0.32 0.26", "Ga 69 (4 O, was 5 O) 2.84 0.29 0.38", "O 170 (Ga3, was Ga4) 2.91 -0.24 -1.17", "Ga 32 (4 O, was 5 O) 3.11 0.16 0.03", "O 72 (InGa2) 3.20 0.21 0.10", "O 174 (Ga2) 3.24 -0.60 0.32", "O 154 (In2Ga2) 3.29 -0.36 0.00", "O 176 (Ga3) 3.51 0.14 0.10", "In 23 (6 O) 3.59 -0.46 0.04", "O 164 (InGa2, was Ga3) 3.64 -0.32 -0.37", "Ga 60 (5 O) 3.73 -0.18 0.08", "O 121 (InGa2) 3.85 0.04 0.36", "O 98 (In3Ga) 3.86 0.14 -0.09", "O 89 (InGa2) 3.93 0.30 0.00", "O 145 (In2Ga2) 3.95 -0.63 -0.07", "O 124 (InGa2) 3.98 0.11 -0.01", "Ga 24 (4 O) 3.99 0.20 0.05"]}, "initial-state_shifts_in_r²SCAN_of_the_cell's_107_O_other_than_a_hydroxyl's": {"mean_change_from_the_perfect_film_of_the_14_within_4_Å_eV": -0.05, "greatest_eV": {"here": 0.9, "at_the_same_sites_in_the_perfect_film": 0.97}, "number_over_+0.8_eV": {"here": 1, "at_the_same_sites_in_the_perfect_film": 3}}, "rough_addition_to_the_shifts_beside_the_defect_if_it_were_alone,_with_no_background_or_free_carriers,_as_a_point_charge_in_the_film's_calculated_static_permittivity_eV": -0.2, "mean_seconds_for_one_hole_on_16_vCPUs,_with_the_last_two_starting_from_r²SCAN's_orbitals": {"the start in PBEsol": 233, "r²SCAN": 370, "LAK": 503, "HSE06": 2862}, "run_times": ["r²SCAN ground state, with core levels and field gradients, in VASP, 2 runs (180 to 181 atoms): 473 to 852 s each on 16 vCPUs (AMD EPYC, Intel Xeon).", "single points with a core hole in r²SCAN, then LAK, then HSE06, in VASP, 3 runs (181 atoms): 2,941 to 5,766 s each on 16 vCPUs (AMD EPYC, Intel Xeon).", "LAK ground state, with core levels and field gradients, in VASP (181 atoms): 1,246 s on 16 vCPUs (AMD EPYC).", "HSE06 ground state, with core levels and field gradients, in VASP (181 atoms): 2,206 s on 16 vCPUs (Intel Xeon)."]}